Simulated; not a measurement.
{"material": "amorphous Fe₄₁Co₂₈B₁₉P₁₂", "nominal_atomic_percent": {"B": 19.0, "Co": 28.0, "Fe": 41.0, "P": 12.0}, "how_its_cells_were_made": "The learned potential PET-OMat-S 1.0 cooled 4 melts of about 100 atoms (starting temperature 2400 to 2600 K) at 66 to 72 K/ps, with its pressure corrected to DFT's, to 45% of their starting temperature, and then to 300 K in a few ps. VASP, in r²SCAN at one k-point, with collinear spin from a ferromagnetic start, then relaxed each glass's atoms and volume at 0 K. So fast a quench leaves more disorder than a real glass has, and the composition may really crystallise or unmix.", "cell": "Number 1 of 4. One cell's values scatter about the glass's.", "atoms_in_the_cell": {"B": 19, "Co": 27, "Fe": 40, "P": 12}, "structure": {"method": "A learned potential's quench, relaxed in r²SCAN by VASP.", "cubic_cell_side_angstrom": 10.014, "positions_angstrom": {"B": [[6.74, 5.91, 5.25], [3.69, 1.17, 1.68], [2.21, 8.2, 5.57], [6.65, 5.43, 3.51], [4.98, 8.87, 5.74], [1.8, 3.53, 1.6], [1.02, 0.29, 0.49], [8.97, 3.83, 0.49], [3.53, 2.85, 1.94], [8.26, 1.72, 0.5], [7.03, 4.27, 8.1], [8.41, 8.23, 6.6], [1.99, 6.53, 6.1], [6.61, 3.65, 3.73], [4.41, 0.49, 5.38], [3.76, 3.26, 4.8], [7.23, 2.01, 3.76], [4.81, 3.71, 6.14], [7.46, 4.94, 0.69]], "Co": [[0.28, 7.74, 6.03], [0.79, 5.56, 7.33], [2.81, 4.22, 3.29], [7.24, 6.22, 8.97], [4.59, 8.73, 8.22], [9.08, 9.88, 9.99], [9.4, 9.81, 7.37], [5.82, 0.33, 6.77], [3.44, 6.95, 9.97], [3.13, 9.62, 6.67], [6.47, 7.71, 6.47], [8.41, 4.85, 4.19], [7.87, 3.19, 2.16], [1.34, 9.7, 8.71], [5.67, 1.94, 2.46], [1.06, 8.07, 3.67], [8.99, 3.94, 8.22], [0.1, 4.17, 2.42], [3.56, 9.0, 4.27], [9.3, 5.94, 0.63], [7.23, 8.88, 8.43], [3.02, 4.78, 5.9], [0.85, 4.1, 9.94], [8.96, 9.65, 4.92], [7.11, 3.17, 9.85], [7.42, 6.55, 2.08], [3.29, 7.88, 2.07]], "Fe": [[2.15, 9.89, 2.23], [4.95, 4.99, 4.47], [5.69, 4.37, 1.87], [5.63, 7.98, 0.48], [7.69, 1.4, 8.32], [6.25, 9.92, 4.3], [2.29, 1.94, 0.29], [4.86, 9.62, 2.22], [8.35, 6.04, 6.73], [3.34, 4.41, 0.63], [1.57, 3.31, 7.68], [1.65, 2.05, 3.0], [3.72, 1.49, 3.79], [9.59, 7.61, 8.42], [9.22, 8.41, 2.14], [5.55, 7.4, 4.0], [1.45, 0.24, 4.97], [0.04, 1.82, 8.99], [3.53, 2.07, 6.49], [0.01, 1.96, 1.4], [5.35, 4.71, 9.44], [8.12, 7.43, 4.55], [1.57, 2.95, 5.18], [7.34, 3.61, 6.05], [5.65, 2.2, 5.08], [5.61, 2.76, 7.78], [5.71, 5.31, 6.91], [1.67, 5.97, 1.85], [9.57, 1.99, 6.48], [2.96, 6.59, 4.13], [8.03, 0.65, 2.48], [6.63, 0.42, 0.61], [1.16, 8.16, 0.62], [0.83, 5.5, 4.61], [3.4, 9.64, 0.08], [4.03, 7.11, 6.21], [4.82, 2.26, 0.27], [9.31, 2.39, 4.07], [2.19, 7.7, 7.91], [3.14, 5.37, 8.14]], "P": [[9.67, 4.15, 6.01], [6.93, 8.66, 2.5], [1.53, 1.11, 7.12], [5.1, 6.74, 8.43], [1.25, 6.18, 9.47], [3.57, 3.18, 8.66], [9.57, 6.32, 2.87], [7.6, 1.11, 5.88], [4.07, 5.86, 2.22], [5.43, 0.61, 8.82], [8.18, 7.84, 0.19], [0.12, 0.27, 3.15]]}}, "density": {"method": "The volume that VASP's r²SCAN gave after the learned potential's quench.", "known_error": "Against 31 measured amorphous metals it was 3% high on average, and its root-mean-square error in a change was 9%.", "g_per_cm3": 7.28}}